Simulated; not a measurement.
{"material": "amorphous Lu₂O₃ on InSb", "family": "amorphous insulators on silicon, germanium and other cubic channels", "design": {"channel": "InSb", "host": "Lu", "guest": null, "share": 0.4, "nitrogen": 0}, "what": "one periodic stack of amorphous Lu₂O₃ and InSb(001), with two interfaces", "formula": "In48Lu70O117Sb40", "method": "A stack is periodic, with two abrupt interfaces on InSb(001), and has no native oxide, interlayer, hydrogen or fixed charge. Both of the channel's faces end in In. The insulator has just enough extra anions to take the electrons of the faces' cut bonds. The insulator was melted and quenched between the faces by the learned potential PET-MAD, with every mass set to 25 u, under restraints that keep the channel whole, its back bonds free of anions, the anions apart and the film unpolarised. Then r²SCAN relaxed it for up to about eight steps at one k-point, with the channel's inner planes held, and lined up the two sides by the potentials at their atoms. The insulator's edges are medians over 6 cells of the glass alone, which PET-MAD quenched and r²SCAN relaxed. They are from PBE0 with 1/ε∞ of exact exchange, in one snapshot of PET-MAD's zero-point and 300 K vibrations. The channel's edges are HSE06's at r²SCAN's lattice, with the valence edge raised as spin–orbit coupling raises r²SCAN's. The code is our DFT code, but for the channel's lattice and spin–orbit shift and the glass's ε∞, which are VASP's.", "check_against_measurements": {"summary": "This method failed its check, against internal photoemission from one group on 12 channels and photoemission from seven groups on silicon. Between channels, a change in the insulator's conduction edge over the channel's valence edge was 0.68 eV off (root mean square), where 0.5 was allowed and predicting no change gives 0.70. A change of insulator was 0.69 eV off for electrons, against 0.64, and 0.87 for holes, against 0.92. Without silica, both were about twice as far off as predicting no change. Against internal photoemission, the conduction edges of insulators other than silica lay 0.5 eV too low on silicon, on average, and 0.5 eV too high on germanium. Barriers for holes were 0.7 eV too high on average, and Al₂O₃'s and HfO₂'s on silicon 0.9 to 2.3 eV too high. Nine of the alloy channels weren't compared, SiGe among them. The channel's gap, which the barrier for electrons subtracts, is unchecked, as are the density, the permittivity and the bonds.", "properties": {}}, "caveats": ["The potential feels no long-range field, and it sets where the ions near the interface end up, and so the interface's dipole. Melting eight pairs again in r²SCAN moved their mean barriers by up to 0.7 eV, and the standard errors leave that out.", "A stack has a gap if r²SCAN gives it over 0.3 eV at its one k-point. The others are averaged in, and the mean is unsound if they are the majority.", "By our own rule, a cell is partly crystallised if its cations' strongest Bragg peak is over half a perfect crystal's. Glassy ones have 0.15 to 0.4 of it, and some lie between.", "The hybrid's gaps of these glasses can miss those of real films by about 2 eV either way. Silica's is 9.9 eV against a measured 8.9 (Afanas'ev and Stesmans, 2000)."], "caution": "Some of these results are doubtful; see the notes after them.", "this_stack": {"electron_barrier_ev": 3.128, "hole_barrier_ev": 2.35, "r2scan_gap_at_one_k_point_ev": 1.069}, "mean_of_all_stacks": {"electron_barrier_ev": 2.969, "hole_barrier_ev": 2.509, "percent_with_a_gap": 100.0}, "partly_crystallised": false, "strongest_bragg_peak_of_the_cations": 0.239, "mean_atom_of_the_channel_faces": {"bonds_to_insulator_anions": 2.062, "bonds_to_insulator_cations": 0.062, "bonds_along_the_face": 0.0, "share_with_under_four_bonds": 0.125}, "largest_force_left_ev_angstrom": 0.125, "quench_ps": 13.8, "structure_from_learned_potential": {"lattice_angstrom": [[13.113, 0.0, 0.0], [0.0, 13.113, 0.0], [0.0, 0.0, 34.044]], "sites_fractional": [["In", 0.9801, 0.0025, 0.4625], ["In", 0.2045, 0.1953, 0.4663], ["In", 0.0419, 0.5347, 0.4843], ["In", 0.2336, 0.7419, 0.4825], ["In", 0.5032, 0.0213, 0.4929], ["In", 0.7125, 0.2381, 0.4689], ["In", 0.4722, 0.4741, 0.4848], ["In", 0.7858, 0.7841, 0.4854], ["Sb", 0.1277, 0.3808, 0.4324], ["Sb", 0.3762, 0.1083, 0.4324], ["Sb", 0.123, 0.868, 0.4306], ["Sb", 0.3723, 0.6233, 0.4377], ["Sb", 0.6061, 0.3837, 0.4292], ["Sb", 0.8543, 0.1312, 0.4211], ["Sb", 0.6179, 0.872, 0.4407], ["Sb", 0.8805, 0.6264, 0.4393], ["In", 0.0004, 0.2529, 0.384], ["In", 0.2467, 0.9935, 0.3833], ["In", 0.996, 0.7442, 0.3843], ["In", 0.2539, 0.5027, 0.3845], ["In", 0.4931, 0.2439, 0.3838], ["In", 0.7339, 0.9851, 0.3842], ["In", 0.5018, 0.7489, 0.3877], ["In", 0.752, 0.5026, 0.3861], ["Sb", 0.125, 0.125, 0.337], ["Sb", 0.375, 0.375, 0.337], ["Sb", 0.125, 0.625, 0.337], ["Sb", 0.375, 0.875, 0.337], ["Sb", 0.625, 0.125, 0.337], ["Sb", 0.875, 0.375, 0.337], ["Sb", 0.625, 0.625, 0.337], ["Sb", 0.875, 0.875, 0.337], ["In", 0.0, 0.0, 0.2889], ["In", 0.25, 0.25, 0.2889], ["In", 0.0, 0.5, 0.2889], ["In", 0.25, 0.75, 0.2889], ["In", 0.5, 0.0, 0.2889], ["In", 0.75, 0.25, 0.2889], ["In", 0.5, 0.5, 0.2889], ["In", 0.75, 0.75, 0.2889], ["Sb", 0.125, 0.375, 0.2407], ["Sb", 0.375, 0.125, 0.2407], ["Sb", 0.125, 0.875, 0.2407], ["Sb", 0.375, 0.625, 0.2407], ["Sb", 0.625, 0.375, 0.2407], ["Sb", 0.875, 0.125, 0.2407], ["Sb", 0.625, 0.875, 0.2407], ["Sb", 0.875, 0.625, 0.2407], ["In", 0.0, 0.25, 0.1926], ["In", 0.25, 0.0, 0.1926], ["In", 0.0, 0.75, 0.1926], ["In", 0.25, 0.5, 0.1926], ["In", 0.5, 0.25, 0.1926], ["In", 0.75, 0.0, 0.1926], ["In", 0.5, 0.75, 0.1926], ["In", 0.75, 0.5, 0.1926], ["Sb", 0.125, 0.125, 0.1444], ["Sb", 0.375, 0.375, 0.1444], ["Sb", 0.125, 0.625, 0.1444], ["Sb", 0.375, 0.875, 0.1444], ["Sb", 0.625, 0.125, 0.1444], ["Sb", 0.875, 0.375, 0.1444], ["Sb", 0.625, 0.625, 0.1444], ["Sb", 0.875, 0.875, 0.1444], ["In", 0.0019, 0.9995, 0.0935], ["In", 0.2528, 0.2466, 0.0937], ["In", 0.0173, 0.4826, 0.0972], ["In", 0.2402, 0.7578, 0.0965], ["In", 0.4938, 0.0068, 0.0948], ["In", 0.7499, 0.2464, 0.0955], ["In", 0.4931, 0.503, 0.0979], ["In", 0.7423, 0.7587, 0.099], ["Sb", 0.1038, 0.3398, 0.0442], ["Sb", 0.3933, 0.1433, 0.0425], ["Sb", 0.1201, 0.8726, 0.0408], ["Sb", 0.3423, 0.6028, 0.0536], ["Sb", 0.608, 0.3689, 0.0496], ["Sb", 0.8785, 0.1353, 0.0421], ["Sb", 0.6095, 0.8625, 0.0482], ["Sb", 0.8831, 0.6283, 0.0625], ["In", 0.923, 0.2828, 0.9792], ["In", 0.2731, 0.9986, 0.0042], ["In", 0.0164, 0.6966, 0.0058], ["In", 0.2152, 0.48, 0.001], ["In", 0.5227, 0.2918, 0.9784], ["In", 0.7481, 0.9885, 0.0097], ["In", 0.4446, 0.7477, 0.0124], ["In", 0.7523, 0.507, 0.0219], ["Lu", 0.8529, 0.0649, 0.7321], ["O", 0.1097, 0.963, 0.541], ["Lu", 0.0061, 0.5266, 0.9304], ["Lu", 0.366, 0.5811, 0.7275], ["Lu", 0.4494, 0.8054, 0.7518], ["Lu", 0.377, 0.1242, 0.9105], ["Lu", 0.0606, 0.8391, 0.9254], ["O", 0.5726, 0.1286, 0.683], ["O", 0.8399, 0.5536, 0.9111], ["Lu", 0.6345, 0.6197, 0.5589], ["O", 0.8674, 0.2099, 0.6323], ["O", 0.4158, 0.9088, 0.5889], ["O", 0.2817, 0.0827, 0.7414], ["O", 0.3047, 0.7433, 0.7321], ["Lu", 0.1555, 0.6963, 0.5744], ["O", 0.802, 0.3574, 0.8802], ["O", 0.8109, 0.2283, 0.7251], ["O", 0.1106, 0.2021, 0.6839], ["O", 0.3085, 0.9851, 0.8663], ["O", 0.0966, 0.7105, 0.6849], ["Lu", 0.8952, 0.0389, 0.9157], ["O", 0.8609, 0.2007, 0.9289], ["Lu", 0.9937, 0.47, 0.5875], ["Lu", 0.5358, 0.4759, 0.667], ["Lu", 0.8262, 0.7698, 0.7141], ["O", 0.0041, 0.129, 0.8774], ["O", 0.1386, 0.9315, 0.6876], ["O", 0.9022, 0.9581, 0.8113], ["Lu", 0.7268, 0.4429, 0.9342], ["O", 0.6856, 0.5571, 0.6796], ["O", 0.0093, 0.0765, 0.7528], ["Lu", 0.9576, 0.2971, 0.8849], ["Lu", 0.9178, 0.6313, 0.7794], ["O", 0.999, 0.9894, 0.6263], ["Lu", 0.8415, 0.0468, 0.6197], ["Lu", 0.2722, 0.4893, 0.623], ["O", 0.0065, 0.7774, 0.5892], ["O", 0.2085, 0.6883, 0.8306], ["O", 0.6334, 0.1109, 0.4888], ["Lu", 0.7465, 0.003, 0.8151], ["O", 0.5035, 0.1135, 0.8721], ["O", 0.1846, 0.3278, 0.7735], ["Lu", 0.8357, 0.5034, 0.8493], ["Lu", 0.7996, 0.4881, 0.7222], ["Lu", 0.789, 0.2639, 0.5791], ["O", 0.2959, 0.4851, 0.949], ["Lu", 0.9721, 0.8323, 0.8341], ["Lu", 0.2671, 0.944, 0.5657], ["O", 0.6304, 0.9154, 0.8423], ["O", 0.7877, 0.217, 0.5205], ["O", 0.0866, 0.5662, 0.9857], ["O", 0.897, 0.5752, 0.6228], ["Lu", 0.6444, 0.9774, 0.6957], ["O", 0.4331, 0.7633, 0.6492], ["O", 0.8445, 0.4138, 0.5776], ["O", 0.5352, 0.7383, 0.5574], ["O", 0.7061, 0.1078, 0.5866], ["Lu", 0.3826, 0.6529, 0.8282], ["O", 0.6691, 0.4207, 0.7545], ["O", 0.6869, 0.7125, 0.6133], ["Lu", 0.7279, 0.271, 0.7792], ["Lu", 0.1658, 0.7051, 0.7713], ["O", 0.3716, 0.8764, 0.994], ["O", 0.2271, 0.8162, 0.6137], ["O", 0.4055, 0.2653, 0.9409], ["O", 0.3554, 0.5372, 0.8709], ["O", 0.5872, 0.5045, 0.9059], ["O", 0.7605, 0.6548, 0.7592], ["O", 0.0716, 0.562, 0.7866], ["O", 0.046, 0.9926, 0.9378], ["Lu", 0.0792, 0.1187, 0.5465], ["O", 0.8293, 0.4097, 0.9825], ["Lu", 0.2439, 0.834, 0.8525], ["O", 0.4373, 0.7032, 0.9518], ["Lu", 0.6001, 0.7032, 0.6678], ["Lu", 0.4531, 0.1073, 0.7355], ["O", 0.874, 0.9191, 0.5024], ["O", 0.3872, 0.274, 0.779], ["O", 0.5113, 0.6462, 0.7166], ["O", 0.2485, 0.3458, 0.5906], ["O", 0.9206, 0.0783, 0.5588], ["O", 0.1745, 0.8747, 0.7877], ["O", 0.0729, 0.1205, 0.4844], ["Lu", 0.4742, 0.9541, 0.8465], ["O", 0.3784, 0.7563, 0.8771], ["O", 0.3886, 0.3933, 0.526], ["O", 0.4393, 0.0598, 0.7973], ["O", 0.9101, 0.616, 0.7144], ["O", 0.3752, 0.8605, 0.804], ["O", 0.1144, 0.5743, 0.6125], ["Lu", 0.6433, 0.8525, 0.5825], ["Lu", 0.9792, 0.1103, 0.8131], ["O", 0.035, 0.4044, 0.6397], ["O", 0.682, 0.5357, 0.8315], ["O", 0.1364, 0.5931, 0.9036], ["Lu", 0.5839, 0.6451, 0.9339], ["O", 0.8742, 0.4673, 0.7867], ["Lu", 0.369, 0.8644, 0.9315], ["O", 0.4244, 0.4447, 0.7109], ["O", 0.0064, 0.7697, 0.7741], ["O", 0.6656, 0.3276, 0.6104], ["O", 0.6035, 0.9672, 0.5406], ["O", 0.2463, 0.2014, 0.8866], ["O", 0.923, 0.9051, 0.7134], ["Lu", 0.2928, 0.633, 0.918], ["O", 0.3907, 0.0645, 0.5402], ["O", 0.8048, 0.9017, 0.5851], ["Lu", 0.9667, 0.3005, 0.6756], ["O", 0.7178, 0.9928, 0.7528], ["Lu", 0.2358, 0.2294, 0.7261], ["O", 0.1534, 0.0899, 0.8219], ["O", 0.2928, 0.5621, 0.7827], ["Lu", 0.1505, 0.0511, 0.8911], ["Lu", 0.2772, 0.0054, 0.795], ["O", 0.1969, 0.0893, 0.5952], ["Lu", 0.5233, 0.3892, 0.5757], ["O", 0.5796, 0.4922, 0.5282], ["Lu", 0.7206, 0.2346, 0.6724], ["Lu", 0.5149, 0.3492, 0.7444], ["Lu", 0.0616, 0.9273, 0.7439], ["O", 0.7643, 0.7137, 0.5399], ["O", 0.3831, 0.2319, 0.7015], ["Lu", 0.5674, 0.4328, 0.8512], ["Lu", 0.7537, 0.0551, 0.5296], ["O", 0.5862, 0.9437, 0.6315], ["O", 0.6413, 0.2949, 0.9377], ["O", 0.9897, 0.4215, 0.7172], ["O", 0.2187, 0.7935, 0.9208], ["Lu", 0.1268, 0.0647, 0.6522], ["O", 0.5834, 0.2052, 0.7654], ["O", 0.2781, 0.5812, 0.6752], ["Lu", 0.4935, 0.2066, 0.8221], ["O", 0.0971, 0.8942, 0.8673], ["O", 0.6739, 0.568, 0.9743], ["O", 0.8198, 0.1492, 0.8014], ["O", 0.5855, 0.3327, 0.6853], ["Lu", 0.4743, 0.2362, 0.6521], ["Lu", 0.3934, 0.7459, 0.5847], ["O", 0.4264, 0.3372, 0.8553], ["O", 0.7672, 0.9751, 0.9516], ["Lu", 0.0202, 0.84, 0.6552], ["O", 0.2806, 0.0191, 0.9425], ["O", 0.4837, 0.2279, 0.5847], ["O", 0.8754, 0.7751, 0.6564], ["O", 0.0149, 0.3604, 0.938], ["O", 0.5957, 0.5233, 0.6081], ["O", 0.812, 0.3849, 0.6728], ["O", 0.6382, 0.2843, 0.8381], ["Lu", 0.5277, 0.0657, 0.5844], ["Lu", 0.3223, 0.3756, 0.9019], ["Lu", 0.251, 0.7394, 0.6707], ["O", 0.9968, 0.4624, 0.8655], ["Lu", 0.8487, 0.7224, 0.6008], ["O", 0.3998, 0.0905, 0.6295], ["Lu", 0.0188, 0.5618, 0.6714], ["O", 0.2795, 0.7963, 0.5371], ["Lu", 0.2276, 0.385, 0.5337], ["Lu", 0.7114, 0.2164, 0.8908], ["O", 0.2124, 0.2247, 0.528], ["Lu", 0.0277, 0.405, 0.776], ["O", 0.6754, 0.8144, 0.6982], ["Lu", 0.8391, 0.7175, 0.9045], ["O", 0.7756, 0.0599, 0.676], ["O", 0.9647, 0.7119, 0.9467], ["Lu", 0.1728, 0.2486, 0.8301], ["O", 0.4775, 0.9446, 0.7143], ["Lu", 0.3212, 0.191, 0.577], ["Lu", 0.3369, 0.4119, 0.8058], ["O", 0.5072, 0.6976, 0.7931], ["O", 0.0737, 0.4449, 0.5333], ["O", 0.9048, 0.8645, 0.8924], ["O", 0.0155, 0.2769, 0.8212], ["Lu", 0.9617, 0.9144, 0.5585], ["O", 0.8941, 0.6789, 0.8431], ["O", 0.2161, 0.397, 0.8514], ["O", 0.429, 0.4059, 0.6276], ["O", 0.1247, 0.6521, 0.512], ["Lu", 0.4332, 0.9326, 0.65], ["Lu", 0.1367, 0.5389, 0.8467], ["O", 0.4901, 0.4718, 0.7953], ["Lu", 0.756, 0.475, 0.6265], ["O", 0.3045, 0.6073, 0.584], ["Lu", 0.6628, 0.9222, 0.9045], ["Lu", 0.6196, 0.5862, 0.7771], ["O", 0.504, 0.9363, 0.9119], ["O", 0.7541, 0.0592, 0.878], ["O", 0.6856, 0.7599, 0.9142]]}, "structure_after_r2scan": {"lattice_angstrom": [[13.113, 0.0, 0.0], [0.0, 13.113, 0.0], [0.0, 0.0, 34.044]], "sites_fractional": [["In", 0.9957, 0.0117, 0.4643], ["In", 0.2193, 0.2045, 0.4663], ["In", 0.0532, 0.5342, 0.4865], ["In", 0.2401, 0.7486, 0.4831], ["In", 0.5289, 0.0314, 0.4943], ["In", 0.7295, 0.2487, 0.4671], ["In", 0.4878, 0.4877, 0.4859], ["In", 0.7981, 0.7952, 0.485], ["Sb", 0.1344, 0.3845, 0.4328], ["Sb", 0.3861, 0.1089, 0.4333], ["Sb", 0.1293, 0.8727, 0.4305], ["Sb", 0.3795, 0.6307, 0.4381], ["Sb", 0.6113, 0.3885, 0.4289], ["Sb", 0.868, 0.1355, 0.4208], ["Sb", 0.6254, 0.8771, 0.4415], ["Sb", 0.8885, 0.6287, 0.4412], ["In", 0.0087, 0.2604, 0.3834], ["In", 0.2534, 0.0001, 0.3836], ["In", 0.9992, 0.7465, 0.3851], ["In", 0.2595, 0.5078, 0.3852], ["In", 0.4959, 0.2468, 0.3844], ["In", 0.7398, 0.9918, 0.3854], ["In", 0.5077, 0.7545, 0.388], ["In", 0.7575, 0.5083, 0.3871], ["Sb", 0.125, 0.125, 0.337], ["Sb", 0.375, 0.375, 0.337], ["Sb", 0.125, 0.625, 0.337], ["Sb", 0.375, 0.875, 0.337], ["Sb", 0.625, 0.125, 0.337], ["Sb", 0.875, 0.375, 0.337], ["Sb", 0.625, 0.625, 0.337], ["Sb", 0.875, 0.875, 0.337], ["In", 0.0, 0.0, 0.2889], ["In", 0.25, 0.25, 0.2889], ["In", 0.0, 0.5, 0.2889], ["In", 0.25, 0.75, 0.2889], ["In", 0.5, 0.0, 0.2889], ["In", 0.75, 0.25, 0.2889], ["In", 0.5, 0.5, 0.2889], ["In", 0.75, 0.75, 0.2889], ["Sb", 0.125, 0.375, 0.2407], ["Sb", 0.375, 0.125, 0.2407], ["Sb", 0.125, 0.875, 0.2407], ["Sb", 0.375, 0.625, 0.2407], ["Sb", 0.625, 0.375, 0.2407], ["Sb", 0.875, 0.125, 0.2407], ["Sb", 0.625, 0.875, 0.2407], ["Sb", 0.875, 0.625, 0.2407], ["In", 0.0, 0.25, 0.1926], ["In", 0.25, 0.0, 0.1926], ["In", 0.0, 0.75, 0.1926], ["In", 0.25, 0.5, 0.1926], ["In", 0.5, 0.25, 0.1926], ["In", 0.75, 0.0, 0.1926], ["In", 0.5, 0.75, 0.1926], ["In", 0.75, 0.5, 0.1926], ["Sb", 0.125, 0.125, 0.1444], ["Sb", 0.375, 0.375, 0.1444], ["Sb", 0.125, 0.625, 0.1444], ["Sb", 0.375, 0.875, 0.1444], ["Sb", 0.625, 0.125, 0.1444], ["Sb", 0.875, 0.375, 0.1444], ["Sb", 0.625, 0.625, 0.1444], ["Sb", 0.875, 0.875, 0.1444], ["In", 0.9993, 0.0021, 0.0938], ["In", 0.2514, 0.2478, 0.0937], ["In", 0.0139, 0.4856, 0.0969], ["In", 0.2391, 0.7595, 0.0965], ["In", 0.4916, 0.0095, 0.0948], ["In", 0.7514, 0.2457, 0.0958], ["In", 0.4912, 0.5047, 0.0981], ["In", 0.7417, 0.7602, 0.0992], ["Sb", 0.1061, 0.3476, 0.0429], ["Sb", 0.3958, 0.1512, 0.0433], ["Sb", 0.1214, 0.8791, 0.0415], ["Sb", 0.3454, 0.608, 0.0532], ["Sb", 0.6087, 0.3704, 0.0509], ["Sb", 0.885, 0.1435, 0.0426], ["Sb", 0.613, 0.8692, 0.0481], ["Sb", 0.8844, 0.634, 0.0617], ["In", 0.9306, 0.299, 0.9793], ["In", 0.274, 0.0065, 0.0048], ["In", 0.0182, 0.7061, 0.0057], ["In", 0.2184, 0.4905, 0.9998], ["In", 0.5335, 0.3059, 0.977], ["In", 0.7535, 0.9981, 0.011], ["In", 0.4489, 0.7565, 0.0135], ["In", 0.7495, 0.5122, 0.0233], ["Lu", 0.8573, 0.0795, 0.7348], ["O", 0.117, 0.9728, 0.5364], ["Lu", 0.0161, 0.5455, 0.9278], ["Lu", 0.3897, 0.5891, 0.732], ["Lu", 0.449, 0.8311, 0.7526], ["Lu", 0.3869, 0.1332, 0.9117], ["Lu", 0.0685, 0.8519, 0.926], ["O", 0.5897, 0.1415, 0.6802], ["O", 0.8485, 0.5684, 0.9116], ["Lu", 0.6545, 0.6349, 0.5591], ["O", 0.8938, 0.2213, 0.632], ["O", 0.3991, 0.9174, 0.5901], ["O", 0.2953, 0.0974, 0.7424], ["O", 0.3224, 0.7526, 0.7289], ["Lu", 0.1677, 0.6944, 0.5742], ["O", 0.8128, 0.3737, 0.8803], ["O", 0.8192, 0.2441, 0.7262], ["O", 0.1275, 0.2169, 0.6857], ["O", 0.3165, 0.0001, 0.8675], ["O", 0.1226, 0.7224, 0.6912], ["Lu", 0.9038, 0.0525, 0.9165], ["O", 0.8696, 0.2162, 0.9298], ["Lu", 0.0145, 0.4784, 0.5912], ["Lu", 0.5559, 0.4919, 0.6701], ["Lu", 0.8412, 0.7825, 0.7117], ["O", 0.0121, 0.1444, 0.879], ["O", 0.1402, 0.9538, 0.6884], ["O", 0.9059, 0.9748, 0.8133], ["Lu", 0.7362, 0.458, 0.9338], ["O", 0.714, 0.5719, 0.6783], ["O", 0.0152, 0.0938, 0.7545], ["Lu", 0.968, 0.3146, 0.8852], ["Lu", 0.9272, 0.6483, 0.7797], ["O", 0.0206, 0.9959, 0.6225], ["Lu", 0.8637, 0.0595, 0.6209], ["Lu", 0.2928, 0.4905, 0.6275], ["O", 0.023, 0.782, 0.5837], ["O", 0.2194, 0.7073, 0.8273], ["O", 0.6609, 0.1137, 0.4835], ["Lu", 0.75, 0.0181, 0.8161], ["O", 0.5127, 0.1267, 0.8727], ["O", 0.1944, 0.3434, 0.7749], ["Lu", 0.8444, 0.519, 0.8489], ["Lu", 0.818, 0.497, 0.721], ["Lu", 0.8131, 0.2783, 0.5788], ["O", 0.2994, 0.4955, 0.9481], ["Lu", 0.9781, 0.848, 0.8348], ["Lu", 0.2482, 0.9344, 0.5731], ["O", 0.6367, 0.9269, 0.8443], ["O", 0.801, 0.2342, 0.5197], ["O", 0.0939, 0.58, 0.9848], ["O", 0.9178, 0.5844, 0.6254], ["Lu", 0.6582, 0.9901, 0.6945], ["O", 0.4472, 0.7753, 0.6473], ["O", 0.8666, 0.4291, 0.5767], ["O", 0.5553, 0.7551, 0.5567], ["O", 0.7313, 0.1242, 0.5869], ["Lu", 0.3889, 0.67, 0.8269], ["O", 0.6807, 0.4381, 0.7534], ["O", 0.7097, 0.7244, 0.6129], ["Lu", 0.7368, 0.2875, 0.7793], ["Lu", 0.1734, 0.722, 0.7662], ["O", 0.3747, 0.8853, 0.996], ["O", 0.2106, 0.8214, 0.6175], ["O", 0.4134, 0.2758, 0.942], ["O", 0.3584, 0.553, 0.8692], ["O", 0.5976, 0.5205, 0.9053], ["O", 0.7719, 0.6756, 0.759], ["O", 0.0816, 0.5778, 0.7859], ["O", 0.0543, 0.0055, 0.939], ["Lu", 0.095, 0.1282, 0.5461], ["O", 0.8277, 0.4168, 0.9842], ["Lu", 0.2511, 0.8474, 0.8537], ["O", 0.4421, 0.7143, 0.9534], ["Lu", 0.6169, 0.7138, 0.6652], ["Lu", 0.4691, 0.1179, 0.7366], ["O", 0.8844, 0.931, 0.5017], ["O", 0.3933, 0.2848, 0.7801], ["O", 0.5357, 0.6293, 0.7085], ["O", 0.271, 0.3475, 0.5931], ["O", 0.9368, 0.0917, 0.5571], ["O", 0.1857, 0.8916, 0.7844], ["O", 0.0843, 0.135, 0.4836], ["Lu", 0.4813, 0.9694, 0.8478], ["O", 0.3875, 0.769, 0.8782], ["O", 0.4055, 0.4128, 0.5283], ["O", 0.45, 0.0706, 0.798], ["O", 0.9258, 0.6286, 0.7154], ["O", 0.3837, 0.8727, 0.8061], ["O", 0.1296, 0.5859, 0.6166], ["Lu", 0.6696, 0.8664, 0.5818], ["Lu", 0.9852, 0.1259, 0.8146], ["O", 0.0593, 0.4131, 0.6427], ["O", 0.6907, 0.5515, 0.83], ["O", 0.145, 0.6156, 0.9016], ["Lu", 0.5899, 0.6587, 0.9348], ["O", 0.8843, 0.4821, 0.7875], ["Lu", 0.3768, 0.8765, 0.9331], ["O", 0.4311, 0.4493, 0.7104], ["O", 0.0154, 0.7861, 0.7752], ["O", 0.6882, 0.343, 0.6094], ["O", 0.6304, 0.9839, 0.5417], ["O", 0.2569, 0.2157, 0.8882], ["O", 0.9156, 0.9239, 0.721], ["Lu", 0.3015, 0.6457, 0.9176], ["O", 0.44, 0.0918, 0.5399], ["O", 0.8253, 0.9162, 0.5872], ["Lu", 0.984, 0.3105, 0.677], ["O", 0.7157, 0.0144, 0.7538], ["Lu", 0.2537, 0.2457, 0.7283], ["O", 0.1605, 0.1028, 0.8237], ["O", 0.3003, 0.5721, 0.7841], ["Lu", 0.1589, 0.0657, 0.8919], ["Lu", 0.2829, 0.0209, 0.7954], ["O", 0.2118, 0.0931, 0.5948], ["Lu", 0.5429, 0.4066, 0.5775], ["O", 0.5974, 0.5083, 0.528], ["Lu", 0.7349, 0.2472, 0.672], ["Lu", 0.5236, 0.3614, 0.7449], ["Lu", 0.0636, 0.9434, 0.7439], ["O", 0.782, 0.7337, 0.5405], ["O", 0.4005, 0.2414, 0.7032], ["Lu", 0.5758, 0.4493, 0.8502], ["Lu", 0.7764, 0.0697, 0.5286], ["O", 0.5986, 0.9564, 0.6282], ["O", 0.6497, 0.309, 0.9364], ["O", 0.9999, 0.434, 0.7185], ["O", 0.2272, 0.808, 0.9213], ["Lu", 0.1382, 0.0822, 0.6526], ["O", 0.5923, 0.2184, 0.7666], ["O", 0.2863, 0.5745, 0.681], ["Lu", 0.502, 0.2207, 0.8231], ["O", 0.1047, 0.9086, 0.8677], ["O", 0.6762, 0.5777, 0.9755], ["O", 0.8252, 0.1655, 0.8038], ["O", 0.6023, 0.3444, 0.6864], ["Lu", 0.488, 0.2539, 0.6534], ["Lu", 0.4138, 0.758, 0.5831], ["O", 0.436, 0.353, 0.856], ["O", 0.7762, 0.9874, 0.9533], ["Lu", 0.061, 0.8448, 0.6505], ["O", 0.2877, 0.0302, 0.944], ["O", 0.5038, 0.2484, 0.5873], ["O", 0.9118, 0.7903, 0.6563], ["O", 0.0218, 0.3801, 0.9387], ["O", 0.6135, 0.5406, 0.6089], ["O", 0.8301, 0.3943, 0.6718], ["O", 0.6468, 0.3012, 0.8383], ["Lu", 0.5639, 0.0918, 0.5864], ["Lu", 0.328, 0.3824, 0.9019], ["Lu", 0.2778, 0.7273, 0.6675], ["O", 0.0078, 0.48, 0.865], ["Lu", 0.8719, 0.73, 0.6032], ["O", 0.42, 0.1053, 0.6282], ["Lu", 0.0401, 0.5733, 0.6753], ["O", 0.2834, 0.795, 0.5394], ["Lu", 0.2475, 0.3869, 0.5367], ["Lu", 0.7229, 0.2315, 0.89], ["O", 0.2331, 0.2283, 0.5277], ["Lu", 0.0378, 0.4206, 0.7773], ["O", 0.6909, 0.828, 0.6946], ["Lu", 0.8445, 0.7327, 0.9047], ["O", 0.7913, 0.0745, 0.6762], ["O", 0.971, 0.7243, 0.9471], ["Lu", 0.1822, 0.2619, 0.8302], ["O", 0.4904, 0.9595, 0.7128], ["Lu", 0.3476, 0.1886, 0.5766], ["Lu", 0.3443, 0.4246, 0.8067], ["O", 0.5015, 0.6993, 0.7821], ["O", 0.0964, 0.4532, 0.5366], ["O", 0.9126, 0.8789, 0.8939], ["O", 0.0246, 0.2914, 0.8223], ["Lu", 0.9724, 0.9223, 0.5576], ["O", 0.9006, 0.6947, 0.844], ["O", 0.2226, 0.409, 0.8527], ["O", 0.448, 0.425, 0.6291], ["O", 0.1358, 0.6534, 0.5114], ["Lu", 0.4475, 0.9492, 0.6478], ["Lu", 0.1522, 0.5566, 0.845], ["O", 0.4987, 0.4835, 0.7934], ["Lu", 0.7746, 0.4873, 0.6265], ["O", 0.3202, 0.6261, 0.5948], ["Lu", 0.6691, 0.9372, 0.9061], ["Lu", 0.6347, 0.598, 0.7737], ["O", 0.5101, 0.9538, 0.9144], ["O", 0.7608, 0.0721, 0.8797], ["O", 0.6915, 0.7749, 0.9162]]}, "definitions": "The barrier for holes is the channel's valence edge less the insulator's, and that for electrons is the insulator's conduction edge less the channel's. By our own rule, the glass's valence edge passes over one filled level for every 20 anions, which in oxides usually puts it 0.2 to 0.7 eV under the highest, and with nitrogen can put it further. Its conduction edge passes over up to as many empty levels that are spread over fewer than ten atoms.", "notes_on_the_results": {"caveats": ["The channel has next to no gap in this calculation, and any that the real one has would lower the barrier for electrons."]}, "run_times": ["r²SCAN and HSE06 on the channel's crystal in our DFT code (8 atoms): 59 s on 16 vCPUs (AMD EPYC).", "melt, quench and vibrations of the glass with PET-MAD, 6 runs (100 atoms): 776 to 1,995 s each on 4 vCPUs (AMD EPYC, Intel Xeon).", "r²SCAN relaxation of the glass in our DFT code, 6 runs (100 atoms): 135 to 831 s each on 16 vCPUs (AMD EPYC).", "levels of the glass in our DFT code, once with HSE06 and twice with dielectric-dependent PBE0, 6 runs (100 atoms): 531 to 915 s each on 16 vCPUs (AMD EPYC, Intel Xeon).", "melt and quench of the insulator on the channel with PET-MAD, 10 runs (275 atoms): 845 to 1,840 s each on 16 vCPUs (AMD EPYC, Intel Xeon).", "r²SCAN relaxation of the stack in our DFT code, 10 runs (275 atoms): 967 to 2,506 s each on 16 vCPUs (AMD EPYC, Intel Xeon)."]}